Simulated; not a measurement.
{"formula": "WRh4Ir2", "space_group": "C2/m", "property": "band gap", "method": {"name": "HSE06, without phonons or spin–orbit coupling", "program": "dft", "known_error": "In our tests HSE06 closed several narrow gaps, of up to 0.3 eV, and an optical one of 0.75 eV. A zero can also be false where the real crystal has a lower symmetry."}, "structure": {"cell": {"a": 8.557, "b": 3.844, "c": 6.076, "beta": 98.35}, "sites": [["W", "2a", 0, 0, 0], ["Rh", "4i", 0.1441, 0, 0.4217], ["Rh", "4i", 0.4326, 0, 0.283], ["Ir", "4i", 0.2875, 0, 0.8589]], "relaxed_in": "r²SCAN", "starting_structure": "a calculated one from the Alexandria database"}, "values": {"band_gap_eV": 0.0, "band_gap_with_spin_orbit_eV": null}, "ground_state": {"method": "r²SCAN", "program": "dft", "energy_above_hull_meV_per_atom": 36, "band_gap_eV": 0.0, "band_gap_with_spin_orbit_eV": 0.0, "magnetic_order": "none"}, "notes_on_the_results": {"notes": ["HSE06 with spin–orbit coupling wasn't run, since so plain a metal would have no gap with it either."]}, "run_times": {"this_property": ["HSE06 single point with band energies (7 atoms, 192 k-points, bands at 14 k-points): 26 s on 16 vCPUs (AMD EPYC)."]}}